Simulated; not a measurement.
{"formula": "PtTe2I", "space_group": "C2/m", "property": "plasma frequency and Fermi velocity", "method": {"name": "r²SCAN+rVV10", "program": "The DFT code and BoltzTraP2 26.3.1", "known_error": "In our tests on 28 metals, its plasma frequencies missed the measured ones by 13% in the median and were mostly too high, most of all in the magnets Fe and FeSn, at 1.7 and 2.6 times the measured."}, "notes": ["BoltzTraP2 interpolated the bands from 481 irreducible k-points. The sums over the Fermi surface are at 300 K, without spin–orbit coupling. The plasma frequency is Drude's, unscreened. All electrons are taken to have one mean free path λ, which isn't calculated. Correlations that make electrons heavier are left out."], "structure": {"cell": {"a": 7.032, "b": 4.06, "c": 8.152, "beta": 106.93}, "sites": [["Pt", "2a", 0, 0, 0], ["Te", "4i", 0.2756, 0, 0.8297], ["I", "2d", 0, 0.5, 0.5]], "relaxed_in": "r²SCAN+rVV10", "starting_structure": "a calculated one from the Open Quantum Materials Database"}, "values": {"plasma_frequency_eV": 4.37, "rms_fermi_velocity_1e5_m_per_s": 6.83, "resistivity_times_mean_free_path_1e-16_ohm_m2": 18.7, "lowest_plasma_frequency_eV": 3.98, "highest_plasma_frequency_eV": 4.59, "resistivity_times_mean_free_path_along_best_axis_1e-16_ohm_m2": 17.2, "resistivity_times_mean_free_path_along_worst_axis_1e-16_ohm_m2": 22.1}, "ground_state": {"method": "r²SCAN+rVV10", "program": "dft", "energy_above_hull_meV_per_atom": 7, "magnetic_order": "none"}, "notes_on_the_results": {"notes": ["The plasma frequency is 4.59 eV along b, 4.53 at 8° from the normal to the bc plane and 3.98 at 8° from c, with a root mean square of 4.37. On their own k-mesh, these sums have 0.44 states per eV and atom at the Fermi level.", "The resistivity times λ is 17.2 × 10⁻¹⁶ Ω m² along b, 17.5 at 8° from the normal to the bc plane and 22.1 at 8° from c, with a harmonic mean of 18.7.", "The remaining notes are on the crystal's structure and ground state.", "The crystal's structure is within 0.1 Å of space group R-3m."]}, "run_times": {"this_property": ["r²SCAN+rVV10 single point with band energies (4 atoms, 400 k-points, bands at 199 k-points): 9 s on 4 vCPUs (AMD EPYC).", "r²SCAN+rVV10 single point with band energies, 2 runs (4 atoms, 400 k-points): 4 s (bands at 320 k-points) and 5 s (bands at 481 k-points) on 16 vCPUs (AMD EPYC).", "BoltzTraP2, band interpolation and Boltzmann transport, 2 runs (4 atoms): 5 s (3 bands, 199 irreducible k-points) and 7 s (4 bands, 481 irreducible k-points) on 4 vCPUs (AMD EPYC).", "Together these used 3.8 vCPU-minutes."]}}